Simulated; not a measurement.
{"formula": "Ag3FeO4", "space_group": "I-42m", "property": "Bader charges", "method": {"name": "r²SCAN+U (U = 2.5 eV on Fe), with Bader's analysis of the density", "program": "our DFT code", "known_error": "In our tests on over 100 crystals, our DFT code's and VASP's mean charges of an element differed by 0.01 e in the median, and by about 0.3 e at most, in perchlorates, where our DFT code's match a calculation with all the electrons."}, "notes": ["A Bader charge is not an oxidation state: in a salt it's usually smaller, and in an alloy it also counts how the atoms share the space.", "Our own script averages the atoms' charges, and gives any maximum of the density on a bond between two like atoms of a non-metal or metalloid to those atoms.", "Electrons between the atoms, as in an electride, count as an atom's unless the density has a maximum there.", "The remaining notes are on the crystal's structure and ground state.", "r²SCAN+U can choose the wrong magnetic order, or give one to a crystal that really has none."], "caution": "The crystal's structure or ground state is in some doubt; see the notes after the results.", "structure": {"cell": {"a": 4.959, "c": 9.555}, "sites": [["Ag", "2a", 0, 0, 0], ["Ag", "4d", 0, 0.5, 0.25], ["Fe", "2b", 0, 0, 0.5], ["O", "8i", 0.2171, 0.2171, 0.3943]], "relaxed_in": "r²SCAN+U (U = 2.5 eV on Fe)", "starting_structure": "a calculated one from the Alexandria database"}, "values": {"mean_charges_e": {"Ag": 0.79, "Fe": 1.8, "O": -1.04}, "mean_basin_volumes_Å3": {"Ag": 18.7, "Fe": 9.1, "O": 13.1}}, "ground_state": {"method": "r²SCAN+U", "program": "our DFT code", "energy_above_hull_meV_per_atom": 211, "magnetic_order": "ferromagnetic"}, "notes_on_the_results": {"notes": ["The remaining notes are on the crystal's structure and ground state.", "The Fe ions lie on a symmetry axis and, by a rough count from the net moment, may have their d level partly filled. Uniform strains that split it led to no clearly lower state, but no run started from a Jahn–Teller distortion that alternates from ion to ion. So r²SCAN+U could have missed a gap that needs such a distortion, or an order of the orbitals or charges.", "The crystal comes out as a metal with its U, which suits insulators: a U favours moments, and an order of charges or orbitals that would open a gap can be missed."]}, "run_times": {"this_property": ["Our DFT code, r²SCAN+U single point with Bader charges (8 atoms, 800 k-points, spin-polarised): 95 s on 4 vCPUs (Intel Xeon)."]}}